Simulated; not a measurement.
{"formula": "GaAl4Sb5", "space_group": "Imm2", "property": "point defect", "of": {"defect": "Mg on Ga's site"}, "method": {"name": "r²SCAN+rVV10 supercell at one k-point, searched from several starting structures in PBEsol, corrected for its size, and set against HSE06's band edges", "program": "VASP 6.6.1, with our DFT code for the band edges and the permittivity, and pydefect 0.10.1 for the correction", "known_error": "Twenty-four acceptors' levels were 0.26 eV from measured ones on average, and mostly too deep; formation energies were 0.5 eV off for Schottky and Frenkel pairs, nearly all in halides, and a like calculation of neutral oxygen vacancies was 0.8 eV off."}, "notes": ["Charges from +1 to −1 were calculated, in a supercell of 50 atoms whose images lie 10.7 Å apart. There, at one mean-value k-point, away from Γ, VASP relaxed six defect structures with PBEsol, and then, with r²SCAN+rVV10, the best at each charge that the defect held. A relaxation stops, often at its first step in the second functional, once it is predicted to gain under 4 meV more in the first or 8 meV in the second, and that gain is counted. One that runs out of steps may have up to 50 meV left. The size correction (after Kumagai and Oba) uses a static permittivity of 12.2 to 12.3 by axis.", "Only the nearest neighbours are listed, so longer bonds may be left out.", "The remaining notes are on the crystal's structure and ground state.", "The gap in r²SCAN+rVV10 is typically 20 to 30% too narrow, by our tests.", "With spin–orbit coupling a gap in r²SCAN+rVV10 is usually too narrow, so it needn't be nearer the real one than the gap without."], "values": {"host_band_gap_eV": 1.6, "stable_charges": [0, -1], "transition_levels": [{"charges": "0/-1", "above_valence_band_eV": 0.03, "below_conduction_band_eV": 1.57, "kind": "shallow acceptor"}], "formation_energy_with_fermi_level_at_valence_band_top_eV": {"0": 0.94, "-1": 0.97}, "formation_energy_with_fermi_level_in_mid_gap_eV": 0.17, "growth_for_these_energies": {"favours_the_defect": "most", "chemical_potentials_from_elements_at_0_K_eV": {"Mg": -0.82, "Ga": -0.41}, "in_equilibrium_with": ["elemental Sb", "solid AlSb from the Materials Project", "solid Mg₃Sb₂ from the Materials Project"]}}, "structure": {"cell": {"a": 4.35, "b": 21.729, "c": 6.142}, "sites": [["Ga", "2a", 0, 0, 0], ["Al", "4d", 0, 0.1996, 0.0005], ["Al", "4d", 0, 0.4004, 0.0001], ["Sb", "2b", 0, 0.5, 0.7476], ["Sb", "4d", 0, 0.0994, 0.7503], ["Sb", "4d", 0, 0.2999, 0.7506]], "relaxed_in": "r²SCAN+rVV10", "starting_structure": "a calculated one from the Materials Project"}, "ground_state": {"method": "r²SCAN+rVV10", "program": "our DFT code", "energy_above_hull_meV_per_atom": 1, "magnetic_order": "none"}, "notes_on_the_results": {"notes": ["Aligned by the mean electrostatic potential, HSE06's valence-band top lies 0.19 eV below r²SCAN+rVV10's, and its conduction-band bottom 0.15 eV above r²SCAN+rVV10's, whose gap is 1.26 eV with the supercell's settings. These values leave out spin–orbit coupling, which narrows the ground state's gap by 0.22 eV. Unless it is said below, a deep level stays put while those edges move, so its depth changes by that edge's shift.", "The level (0/−1) is shallow: no deeper state of its hole was found by a search that began in PBEsol, and a hydrogen-like model with a calculated band mass of 0.33 free-electron masses binds it by roughly 0.031 eV.", "At a charge of −1, it has 4 Sb at 2.74 Å, where Ga had 4 Sb at 2.65 Å.", "These energies put the crystal 1 meV per atom above its competing phases of other formulas, which is within the functional's error, so it is taken as level with them, which narrows the chemical potentials' range or fixes them.", "With the Fermi level less than 0.63 eV below the conduction-band bottom its energy is below zero, so it would form until it had pushed the Fermi level back."]}, "run_times": {"this_property": ["Our DFT code, r²SCAN single point, 2 runs (10 atoms): 7 s (36 k-points) and 18 s (200 k-points) on 4 vCPUs (Intel Xeon).", "Our DFT code, r²SCAN single point with band energies, 4 runs (10 atoms): from 9 s (36 k-points, bands at 10 k-points) to 20 s (36 k-points, bands at 62 k-points) on 4 vCPUs, summing to 60 s.", "Our DFT code, HSE06 single point with band energies (10 atoms, 64 k-points, bands at 3 k-points): 2.0 min on 16 vCPUs (AMD EPYC).", "Our DFT code, r²SCAN DFPT Γ-point phonons, permittivity and Born charges with their ground state (10 atoms, 64 k-points, 432-point k-mesh for the density and further k-points of its own for the field's response): 2.0 min on 16 vCPUs (AMD EPYC).", "pydefect, finite-size charge corrections, 5 runs: 2 to 3 s each on 4 vCPUs (Intel Xeon), summing to 13 s.", "Its runs, timed or not, include those on the perfect crystal, and any on an element, but not those behind its hull of competing phases."]}}